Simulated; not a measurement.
{"formula": "GaGe2Bi", "space_group": "I-42d", "property": "relaxed structure and formation energy", "method": {"name": "r²SCAN+rVV10", "program": "dft", "known_error": "On compounds with a large volume per atom in our tests, it missed measured formation enthalpies by 0.06 eV per atom and volumes by 1.7% on average. Its competing phases and elements may have used one too. Put on one zero, their energies agreed within 0.13 meV per atom in nine of ten, but about one magnetic run in fifty ended in another state."}, "notes": ["A learned potential took the relaxation's first steps, and DFT finished it. No distortion of lower symmetry was looked for, except any that an order of spins or orbitals brings, so the crystal may be unstable against one.", "The hull is built from a list of measured and predicted phases of these elements, in the same method. Most of those were relaxed by a learned potential and then loosely by DFT, which in a few left the potential's cell as it was.", "Without spin–orbit coupling, which lowers free atoms of Tl, Pb, Bi and Po, the cohesive energy is too high.", "The states at the Fermi level are averaged over about 0.1 eV.", "Our list of phases has no other structure of this formula, so none was compared."], "structure": {"cell": {"a": 5.995, "c": 12.063}, "sites": [["Ga", "4a", 0, 0, 0], ["Ge", "8d", 0.2083, 0.25, 0.125], ["Bi", "4b", 0, 0, 0.5]], "relaxed_in": "r²SCAN+rVV10", "before_relaxation": {"source": "a calculated one from the Alexandria database", "space_group": "I-42d", "cell": {"a": 6.105, "c": 12.306}, "sites": [["Ga", "4a", 0, 0, 0], ["Ge", "8d", 0.2089, 0.25, 0.125], ["Bi", "4b", 0, 0, 0.5]]}}, "values": {"formation_energy_eV_per_atom": 0.108, "energy_above_hull_meV_per_atom": 108, "cohesive_energy_eV_per_atom": 3.32, "band_gap_eV": 0.0, "states_at_fermi_level_per_eV_per_atom": 0.07, "unenhanced_sommerfeld_coefficient_mJ_per_K2_per_mol_of_atoms": 0.17, "density_g_per_cm3": 6.49, "volume_Å3_per_atom": 27.1, "magnetic_order": "none", "formation_energy_with_spin_orbit_eV_per_atom": 0.13, "band_gap_with_spin_orbit_eV": 0.0, "states_at_fermi_level_with_spin_orbit_per_eV_per_atom": 0.08, "dimensions_of_bonding": 3, "is_polar": false, "nearest_neighbours_Å": {"Ga–Ge": 2.47, "Ge–Bi": 2.75}, "neighbours": {"Ga": "4 Ge at 2.47 Å [tetrahedron, angles 105 to 112°]", "Ge": "2 Ga at 2.47 Å (119° apart) and 2 Bi at 2.75 Å", "Bi": "4 Ge at 2.75 Å [tetrahedron, angles 107 to 114°]"}, "shortest_distances_of_other_pairs_Å": {"Ge–Ge": 3.9}, "lowest_mixture_of_other_formulas": [{"formula": "Ge", "share_of_atoms": 0.5}, {"formula": "Bi", "share_of_atoms": 0.25}, {"formula": "Ga", "share_of_atoms": 0.25}], "energy_above_that_mixture_meV_per_atom": 108}, "notes_on_the_results": {"notes": ["The values with spin–orbit coupling rest on a further run, with no atom moved. All the others leave it out. In our tests on four compounds of Pb, formation energies lay 0.12 eV per atom below measured enthalpies on average without the coupling, and 0.03 below with it. The coupling's change in the states at the Fermi level is only rough, above all near a band's edge, since its tetrahedra aren't corrected for the bands' curvature.", "The formation energy is relative to α-Ga, diamond Ge and rhombohedral Bi.", "No moments survive from a start with parallel spins.", "It has no gap, as the valence and conduction bands overlap, by at least 0.32 eV.", "With spin–orbit coupling it has no gap, as the valence and conduction bands overlap by at least 0.51 eV. Without it there is none, as they overlap by at least 0.32 eV. The two overlaps come from different k-points, so a change in them needn't all be the coupling's."]}, "run_times": {"relaxation_and_ground_state": ["The learned potential PET-MAD, first guess at the structure, which DFT may not use (8 atoms): 10 s on 4 vCPUs (AMD EPYC).", "r²SCAN+rVV10 single point, 4 runs (8 atoms): from 9 s (147 k-points, light settings) to 19 s (392 k-points) on 4 vCPUs (AMD EPYC), summing to 57 s.", "r²SCAN+rVV10 relaxation (8 atoms, 200 k-points, 5 steps): 11 s on 16 vCPUs (AMD EPYC).", "r²SCAN+rVV10 single point with band energies, 2 runs (8 atoms, 200 k-points): 11 s (bands at 112 k-points) and 23 s (bands at 301 k-points) on 16 vCPUs (AMD EPYC).", "r²SCAN+rVV10 single point with band energies, 2 runs (8 atoms, 200 k-points): 20 s (bands at 15 k-points) and 22 s (bands at 11 k-points) on 4 vCPUs (AMD EPYC).", "r²SCAN+rVV10 single point with density of states (8 atoms, 5×5×5 k-mesh, 10×10×10 k-mesh for the density of states): 10 s on 16 vCPUs (AMD EPYC).", "r²SCAN+rVV10+SOC single point with density of states (8 atoms, 5×5×5 k-mesh, 10×10×10 k-mesh for the density of states): 33 s on 16 vCPUs (AMD EPYC).", "r²SCAN+rVV10+SOC single point with band energies (8 atoms, 5×5×5 k-mesh, bands at 9 k-points): 34 s on 16 vCPUs (AMD EPYC).", "Together these used 40 vCPU-minutes."]}}